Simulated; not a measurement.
{"material": "amorphous Nb₅₁Ta₁₇Ti₁₂Te₂₀ oxide", "family": "optical oxide films and glasses", "design": {"base": "Nb", "second": "Ti", "second_percent": 12, "third": "Te", "third_percent": 20, "fourth": "Ta", "fourth_percent": 17}, "nominal_atomic_percent": {"Nb": 15.27, "O": 70.06, "Ta": 5.09, "Te": 5.99, "Ti": 3.59}, "method": "One cell of this glass, which learned potentials quenched from the melt and DFT then relaxed. One cell's values scatter about the glass's. Springs kept the hot anions from pairing. So fast a quench leaves more disorder than a real glass has, and the composition may really crystallise or unmix. VASP then calculated the cells in r²SCAN+rVV10 at one k-point, without spin. A cell counts as relaxed if no force is over 0.15 eV/Å. A learned potential proposes how the ions follow a strain or a field, and directions in which it slides are pinned. That can leave one cell's modulus a fifth too high. The moduli are Voigt's averages, an upper bound. Neighbours are counted within 1.32 times the cation's usual distance to its three nearest anions, and their means are over the cations. The mean bond length averages each kind of bond's median. The formation energy is from the elements' crystals and molecules, whose runs had their own cutoff and k-meshes, with no correction. The electrons' responses are plain r²SCAN's. The spectrum is of independent electrons on a finer mesh, with the empty bands raised by HSE06's shift. Tauc's line is fitted where α is 30,000 to 200,000 per cm, and no gap is given where it ends well below the cells' lowest transitions. The index is at 633 nm, from ε∞ in a finite field, with that spectrum's dispersion.", "check_against_measurements": {"summary": "Against measurements on dense films and bulk glasses of oxides and oxynitrides, this method's mean error, and its root-mean-square error in a change, were: density 1% low and 5% (45 cases); Young's modulus 18% low and 21% (29 cases); index 1% high and 3% (34 cases); dielectric constant κ 3% low and 37% (76 cases); Tauc gap 13% low and 23% (31 cases, and 1 with no value). Over amorphous materials of all sorts, they were 1% high and 2% for 50 bond lengths, and 1% high and 13% for 53 coordination numbers. No formation energy or thermal conductivity was compared.", "properties": {"density": {"bar": "met", "least_change_taken_as_resolved": "12%"}, "Young's modulus": {"bar": "missed, with an error in a change of 21% (23% among films), against a bar of 11% and 64% for predicting no change", "least_change_taken_as_resolved": "26%"}, "refractive index": {"bar": "missed, with an error in a change of 4.1% among films, against a bar of 3.5% and 19% for predicting no change", "least_change_taken_as_resolved": "7%"}, "dielectric constant κ": {"bar": "missed, with an error in a change of 37% (45% among films), against a bar of 15% and 90% for predicting no change", "least_change_taken_as_resolved": "57%"}, "Tauc gap": {"bar": "missed, with an error in a change of 23%, against a bar of 9% and 39% for predicting no change", "least_change_taken_as_resolved": "26%"}, "mean bond length": {"bar": "missed, with an error in a change of 2.7% among films, against a bar of 2% and 22% for predicting no change", "least_change_taken_as_resolved": "4%"}, "mean coordination number": {"bar": "missed, with an error in a change of 13% (15% among films), against a bar of 10% and 69% for predicting no change", "least_change_taken_as_resolved": "17%"}}}, "atoms_in_the_cell": {"Nb": 15, "O": 68, "Ta": 5, "Te": 6, "Ti": 3}, "density_g_per_cm3": 5.032, "mean_coordination": 5.276, "mean_bond_length_angstrom": 1.946, "formation_energy_ev_per_atom": -2.61, "failures": ["It gave no elastic constants. They came out unstable, which this method's noise can cause."], "structure_from_the_learned_potential": {"cubic_cell_side_angstrom": 11.236, "positions_angstrom": {"Nb": [[8.357, 1.99, 0.741], [5.465, 7.91, 10.715], [0.873, 3.116, 8.245], [5.495, 2.456, 4.737], [9.96, 8.664, 9.0], [6.598, 8.289, 7.721], [3.498, 10.222, 9.58], [5.021, 0.957, 1.202], [11.033, 9.424, 5.469], [8.623, 3.072, 4.34], [3.268, 6.052, 0.706], [11.23, 8.131, 1.068], [5.053, 5.779, 5.639], [4.05, 1.639, 7.574], [0.132, 0.688, 10.237]], "O": [[8.327, 3.349, 10.707], [1.178, 3.741, 1.998], [3.784, 8.896, 10.888], [1.122, 0.988, 1.133], [1.798, 7.063, 0.82], [10.801, 6.692, 2.151], [3.524, 6.543, 5.091], [9.071, 9.487, 5.159], [8.131, 0.242, 6.679], [5.077, 7.361, 7.031], [7.186, 9.002, 3.575], [6.376, 2.036, 0.649], [4.494, 11.233, 8.163], [5.722, 10.566, 2.029], [3.98, 1.752, 5.654], [3.828, 9.366, 5.53], [1.882, 11.02, 10.033], [4.819, 4.907, 7.463], [10.163, 7.356, 5.176], [8.204, 9.057, 8.667], [7.293, 1.521, 4.681], [6.282, 6.766, 4.675], [9.5, 9.016, 1.482], [3.344, 5.265, 2.48], [3.459, 2.058, 1.266], [10.418, 10.328, 9.927], [10.878, 1.482, 8.649], [5.461, 9.102, 9.055], [4.537, 4.15, 4.768], [8.554, 2.811, 2.397], [4.333, 2.723, 9.105], [1.031, 5.644, 4.098], [0.21, 11.074, 6.241], [1.361, 1.3, 3.939], [6.838, 8.672, 0.47], [9.922, 1.612, 4.625], [1.107, 9.59, 1.419], [7.955, 0.043, 0.527], [10.074, 1.454, 0.182], [7.865, 4.647, 8.434], [9.885, 4.433, 4.38], [10.921, 7.84, 10.539], [1.193, 2.544, 10.228], [10.637, 4.291, 8.52], [0.151, 10.167, 3.723], [9.574, 6.685, 8.83], [4.932, 6.915, 1.056], [2.992, 4.324, 11.095], [2.225, 1.671, 7.766], [5.164, 1.942, 3.065], [2.706, 9.317, 8.084], [0.556, 3.014, 6.352], [6.831, 9.253, 6.158], [7.867, 6.947, 6.718], [8.339, 11.107, 3.128], [8.777, 3.054, 6.523], [6.072, 2.208, 6.935], [1.386, 8.459, 5.428], [10.842, 8.821, 7.446], [3.269, 10.718, 2.96], [3.968, 6.394, 10.006], [5.822, 4.453, 10.265], [8.568, 6.543, 3.484], [5.627, 10.926, 4.61], [6.615, 6.906, 9.465], [2.274, 4.395, 8.443], [4.515, 0.187, 10.836], [7.001, 3.926, 4.698]], "Ta": [[4.091, 4.622, 9.142], [7.576, 10.812, 4.865], [8.038, 7.669, 4.832], [1.433, 11.114, 2.624], [7.827, 9.861, 1.723]], "Te": [[2.922, 8.057, 6.591], [7.53, 5.159, 10.275], [2.173, 4.272, 3.582], [7.826, 1.857, 7.613], [9.39, 5.387, 7.483], [4.697, 9.562, 3.686]], "Ti": [[10.423, 6.118, 3.854], [1.991, 2.809, 0.635], [0.266, 1.473, 5.392]]}}, "structure_relaxed_by_dft": {"cubic_cell_side_angstrom": 11.234, "positions_angstrom": {"Nb": [[8.272, 2.052, 0.728], [5.397, 7.893, 10.698], [0.892, 3.062, 8.279], [5.53, 2.443, 4.671], [9.976, 8.611, 8.989], [6.584, 8.26, 7.739], [3.554, 10.285, 9.54], [5.211, 0.934, 1.07], [11.047, 9.432, 5.513], [8.671, 3.035, 4.333], [3.206, 6.061, 0.737], [11.158, 8.251, 1.043], [5.041, 5.773, 5.654], [4.109, 1.663, 7.528], [0.154, 0.654, 10.337]], "O": [[8.422, 3.446, 10.728], [1.316, 3.696, 2.041], [3.779, 8.956, 10.866], [0.981, 1.056, 1.118], [1.716, 7.061, 0.747], [10.846, 7.05, 2.379], [3.454, 6.472, 5.174], [9.098, 9.47, 5.093], [8.141, 0.216, 6.68], [5.004, 7.414, 7.053], [7.171, 8.991, 3.543], [6.339, 2.35, 0.643], [4.539, 11.228, 8.038], [5.587, 10.482, 2.055], [3.984, 1.812, 5.614], [3.787, 9.35, 5.567], [2.009, 11.149, 10.069], [4.804, 4.911, 7.481], [10.094, 7.293, 5.311], [8.231, 9.047, 8.668], [7.304, 1.5, 4.685], [6.218, 6.813, 4.667], [9.418, 9.175, 1.366], [3.293, 5.356, 2.54], [3.479, 1.745, 1.161], [10.626, 10.207, 9.922], [10.936, 1.447, 8.71], [5.492, 9.127, 9.063], [4.614, 4.173, 4.71], [8.63, 2.785, 2.394], [4.419, 2.701, 9.111], [0.993, 5.618, 4.091], [0.324, 11.073, 6.236], [1.396, 1.398, 3.866], [6.805, 8.61, 0.471], [9.934, 1.553, 4.649], [1.067, 9.705, 1.289], [7.495, 0.17, 0.626], [9.854, 1.219, 0.107], [7.884, 4.629, 8.42], [9.895, 4.419, 4.405], [10.69, 7.686, 10.594], [1.165, 2.57, 10.289], [10.651, 4.274, 8.446], [0.152, 10.217, 3.697], [9.614, 6.661, 8.658], [4.819, 7.003, 1.097], [3.09, 4.271, 11.165], [2.288, 1.702, 7.807], [5.208, 1.905, 3.003], [2.739, 9.317, 8.1], [0.585, 2.955, 6.359], [6.869, 9.204, 6.132], [7.775, 6.884, 6.705], [8.303, 11.109, 3.112], [8.791, 3.002, 6.533], [6.112, 2.21, 6.912], [1.364, 8.434, 5.368], [10.876, 8.846, 7.423], [3.148, 10.587, 3.11], [3.964, 6.393, 10.036], [5.887, 4.515, 10.256], [8.557, 6.532, 3.512], [5.609, 10.889, 4.618], [6.603, 6.923, 9.415], [2.295, 4.345, 8.53], [4.78, 0.185, 10.681], [7.045, 3.898, 4.669]], "Ta": [[4.123, 4.587, 9.193], [7.567, 10.79, 4.851], [8.009, 7.663, 4.874], [1.401, 11.14, 2.625], [7.699, 9.851, 1.739]], "Te": [[2.897, 8.049, 6.611], [7.593, 5.208, 10.235], [2.201, 4.294, 3.646], [7.833, 1.82, 7.614], [9.392, 5.299, 7.4], [4.64, 9.527, 3.716]], "Ti": [[10.4, 6.156, 3.935], [2.062, 2.732, 0.653], [0.319, 1.461, 5.348]]}}, "run_times": ["melt and quench on the learned potential PET-MAD-S 1.6 (with VASP's single points, to correct its pressure), 6 runs (97 to 100 atoms): 7,082 to 8,133 s each on 4 vCPUs (AMD EPYC).", "r²SCAN+rVV10 relaxation in VASP, 6 runs (97 to 100 atoms): 943 to 3,061 s each on 16 vCPUs (AMD EPYC, Intel Xeon).", "r²SCAN response to a field in VASP, 4 runs (97 to 100 atoms): 1,765 to 4,827 s each on 16 vCPUs (AMD EPYC, Intel Xeon).", "r²SCAN+rVV10 force constants in VASP, 4 runs (97 to 100 atoms): 834 to 1,052 s each on 16 vCPUs (AMD EPYC, Intel Xeon).", "r²SCAN+rVV10 elastic constants in VASP, 5 runs (97 to 100 atoms): 906 to 2,250 s each on 16 vCPUs (AMD EPYC, Intel Xeon).", "HSE06 levels in VASP, 4 runs (97 to 100 atoms): 208 to 452 s each on 16 vCPUs (AMD EPYC, Intel Xeon).", "r²SCAN optical spectrum in VASP, 4 runs (97 to 100 atoms): 889 to 1,093 s each on 16 vCPUs (AMD EPYC, Intel Xeon).", "r²SCAN response to a field in VASP (again, by damped steps, as the Born charges had missed their sum rule), 2 runs (97 to 100 atoms): 2,874 to 5,228 s each on 16 vCPUs (Intel Xeon).", "r²SCAN+rVV10 elastic constants in VASP, with no result: 922 s on 16 vCPUs (AMD EPYC)."]}